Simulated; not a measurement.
{"property": "core-level binding energies and their shifts (XPS)", "surface": "bare AlN(10-10)", "species": "SiH3(NiPr2) ((diisopropylamino)silane), after a reaction on the surface. It is split into C6H16NSi (bonded to the surface's Al and N) and H (bonded to the surface's Al). Within the adsorbate 1 Si–H bond opened.", "structure_from": "r²SCAN+rVV10 in our DFT code relaxed it, after a search with a learned potential. That search was for the whole adsorbate and met this product on the way, so other products may lie lower, and the barrier to it wasn't calculated. In that functional it lies at -3.68 eV from the clean slab and the free adsorbate.", "series": ["Core levels of the products of the adsorption of the monoaminosilanes on bare AlN(10-10), changing the amino group", "Core levels of the products of the adsorption of SiH3(NiPr2) on the bare nonpolar faces of hexagonal semiconductors, changing the compound"], "slab": "The slab was cut from the bulk crystal, with 4 bilayers and a bare, relaxed back. The lowest 2 are held. Here its cell has 48 Al, 49 N, Si, 17 H and 6 C in all, on 0.93 nm², which makes 1.08 of the added species per nm².", "definition": "A binding energy is the energy that takes one electron out of that atom's core shell, with the other electrons relaxed and the nuclei held, as in the main line of an X-ray photoelectron spectrum (XPS). It counts from the clean face's vacuum level, with the substrate's own lines held where they are on the clean face, as spectra are aligned in practice. A measured spectrum counts from the sample's Fermi level, and so lies several eV lower, so it's the distances between the lines here, the substrate's included, that compare with one. A shift is this line less the other, so that a positive one is a higher binding energy. Its initial-state part is the change in the depth of the shell's Kohn–Sham level without a hole, and its final-state part is the rest, which is negative where the hole is better screened. Satellites, multiplets and vibrations are left out.", "method": "Plane-wave PAW DFT in VASP 6.6.1, in r²SCAN, HSE06 and PBEsol, all on that one structure, with a cutoff of 450 eV, real-space projectors, Gaussian smearing of 0.05 eV, the Γ point, and the Coulomb kernel cut off across the vacuum. The PAW files are Al_GW, N_GW, Si_GW, H and C. Each energy is the difference of two self-consistent total energies, with and without the hole (ΔSCF). The hole is spherical and has no spin, and the rest of the core is frozen. The runs have no spin. The electron leaves the slab. Our own classical correction turns the thin slab, with a hole in every cell, into a thick solid with one hole. It treats the hole as a charge in a layered dielectric (after Komsa and Pasquarello, Phys. Rev. Lett. 110, 095505, 2013), whose permittivity is the slab's own answer to a field in r²SCAN. With a hole the bands' fillings are held, with few or no empty bands, so VASP's warnings of too few bands and of their order are expected. The energy is minimised until a step gains under 3 meV, or for at most 16 steps (twice, if those still gain over 30), in PBEsol from the ground state's orbitals, and then in each other functional from the last one's. That aims at the state which grows out of the ground state, though where the hole pulls an empty level down, electrons can drift into it. Charges are Bader's, from critic2, and count the hole's own. They're only a rough guide to a shift, since a hole makes its atom's basin swell, and the border between two atoms of one element moves easily. So a species' gain of Bader electrons overstates what the hole draws from the slab, most of all where its atom is bonded to the surface. A bond here is a distance within about 0.4 Å of the sum of two covalent radii. For H that is 0.3 Å, so a line's fragment may be named without an H that bridges to the surface.", "scale": "The calculation gives only differences, so each functional is made to match one measured line of each element, which no shift depends on: Si 2p3/2 at 107.1 eV in SiH4 gas (our estimate from the 107.3 eV that Ozaki et al., 2016 give for Si 2p, which we take for the doublet's centre); N 1s at 405.52 eV in NH3 gas (as given by Jana and Herbert, 2023); C 1s at 290.84 eV in CH4 gas (as given by Wang and Chong, 2025); Al 2p3/2 at 72.7 eV from the Fermi level in aluminium (as given by Preobrajenski et al., 2021), with HSE06 made to match r²SCAN on AlCl3 gas instead. ", "known_errors": "Our lab check was on OH, water and small molecules on oxides, half of them on TiO₂. r²SCAN missed 14 measured shifts between two lines of one element in one sample by 0.30 eV on average, or 11% of their mean size (HSE06 by 0.31 eV and PBEsol by 0.29 eV), and by 1.1 at most, and had the right sign in 14 of the 14 of 0.2 eV or more. It missed 4 distances between lines of unlike elements by 0.34 eV on average, or 0.16% (HSE06 by 0.26 eV and PBEsol by 0.53 eV), and by 0.5 at most. That met our own marks. It had no case like this one, with such a species on this sort of substrate, so these values' errors may be larger. The scale of Al is set in a metallic crystal, and carries over to other materials less well. On such scales r²SCAN's binding energies of gases were off from measurements by -0.1 to +0.1 eV for Sn, -1.2 to -0.3 eV for Ti, -1.1 to -0.3 eV for Cr, +0.3 to +0.4 eV for Fe and +0.2 to +0.9 eV for Co (at most 0.3%), and no other element was tested. A distance between such a line and another element's has that error too, and shifts between like compounds should be surer. On the molecules by which we chose the PAW files, r²SCAN's shifts differed on average from those of all-electron PySCF, whose whole core relaxes, by 0.18 eV for Si (7%; 6 molecules; 0.11 eV in the final-state part alone), 0.04 eV for N (1%; 8 molecules; 0.02 eV in the final-state part alone), 0.05 eV for C (1%; 10 molecules; 0.03 eV in the final-state part alone) and 0.15 eV for Al (6%; 6 molecules; 0.09 eV in the final-state part alone). In tests on a few insulators and semiconductors, a line moved by 0.03 eV on average and 0.16 at most with the holes twice as far apart, at the same coverage (21 holes, in PBEsol); by 0.03 eV on average and 0.10 at most with a thicker slab (9 holes, in PBEsol); by 0.01 eV on average and 0.08 at most with a finer k-mesh (15 holes, in PBEsol); by 0.03 eV on average and 0.13 at most with a cutoff of 600 eV and exact projectors (9 holes, in r²SCAN). Between our thin slabs of one compound, the distance of the substrate's own lines from each other varies by up to about 0.4 eV (0.7 in SrTiO₃). No shift of a surface species from a free molecule was checked against measurements, and such a one also has the error of the face's vacuum level. The lines are for this coverage, and include the field of the species in the other cells. In three PBEsol tests outside metals, a quarter of the coverage moved a line by 0.14 to 0.37 eV, or 14 to 27% of the species' change to the vacuum level. A line also depends on its structure: bonds 0.02 Å shorter moved one molecule's Hf 4f by 0.22 eV.", "substrate": {"about": "Its own lines are of a hole on one atom near the clean slab's middle, which is only 4 Å under its outermost atoms, moved by their initial-state shifts to the mean of that element's atoms there.", "binding_energy_eV": {"Al 2p3/2": {"r²SCAN": 77.53, "HSE06": 77.4, "PBEsol": 77.48}, "N 1s": {"r²SCAN": 401.11, "HSE06": 401.12, "PBEsol": 401.35}}, "electronic_permittivity_in_the_slab's_middle_in_r²SCAN": 4.3, "change_of_the_vacuum_level_from_the_clean_face's_in_r²SCAN_eV": -1.19}, "lines": [{"line": "Si 2p3/2", "atom": "Si1", "which_is": "Si in C6H16NSi, bonded to 2 H and N, and to N of the surface", "atoms_like_it_with_itself": 1, "bond_lengths_ang": {"H": [1.48, 1.48], "N": [1.87], "surface N": [1.72]}, "height_over_the_clean_face's_outermost_heavy_atom_ang": 1.8, "binding_energy_eV": {"r²SCAN": 106.47, "HSE06": 106.49, "PBEsol": 106.39}, "shifts": [{"from": "free SiH3(NiPr2)'s Si bonded to 3 H and N", "eV": {"r²SCAN": 0.06, "HSE06": 0.05, "PBEsol": 0.01}, "initial-state_part_in_r²SCAN_eV": 1.47, "final-state_part_in_r²SCAN_eV": -1.41}], "in_r²SCAN": {"bader_charge_without_and_with_the_hole_e": [2.81, 2.28], "species'_gain_of_bader_electrons_with_the_hole": 0.44, "correction_for_the_hole's_images_already_included_eV": 3.69}}, {"line": "N 1s", "atom": "N2", "which_is": "N in C6H16NSi, bonded to 2 C and Si, and to Al of the surface", "atoms_like_it_with_itself": 1, "bond_lengths_ang": {"C": [1.54, 1.54], "Si": [1.87], "surface Al": [2.09]}, "height_over_the_clean_face's_outermost_heavy_atom_ang": 1.9, "binding_energy_eV": {"r²SCAN": 404.6, "HSE06": 404.66, "PBEsol": 404.71}, "shifts": [{"from": "the substrate's own line", "eV": {"r²SCAN": 3.49, "HSE06": 3.54, "PBEsol": 3.36}, "initial-state_part_in_r²SCAN_eV": 3.17, "final-state_part_in_r²SCAN_eV": 0.32}, {"from": "free SiH3(NiPr2)'s N bonded to 2 C and Si", "eV": {"r²SCAN": 0.97, "HSE06": 1.0, "PBEsol": 0.9}, "initial-state_part_in_r²SCAN_eV": 2.47, "final-state_part_in_r²SCAN_eV": -1.5}], "in_r²SCAN": {"bader_charge_without_and_with_the_hole_e": [-1.5, -1.33], "species'_gain_of_bader_electrons_with_the_hole": 0.19, "correction_for_the_hole's_images_already_included_eV": 3.78}}, {"line": "C 1s", "atom": "C3", "which_is": "C in C6H16NSi, bonded to H, 2 C and N", "atoms_like_it_with_itself": 2, "bond_lengths_ang": {"H": [1.09], "C": [1.53, 1.54], "N": [1.54]}, "height_over_the_clean_face's_outermost_heavy_atom_ang": 2.8, "binding_energy_eV": {"r²SCAN": 291.63, "HSE06": 291.67, "PBEsol": 291.65}, "shifts": [{"from": "free SiH3(NiPr2)'s C bonded to H, N and 2 C", "eV": {"r²SCAN": 0.27, "HSE06": 0.26, "PBEsol": 0.22}, "initial-state_part_in_r²SCAN_eV": 1.52, "final-state_part_in_r²SCAN_eV": -1.25}], "in_r²SCAN": {"bader_charge_without_and_with_the_hole_e": [0.29, -0.75], "species'_gain_of_bader_electrons_with_the_hole": 0.16, "range_of_the_like_atoms'_initial-state_shifts_from_this_one_eV": [0.0, 0.07], "correction_for_the_hole's_images_already_included_eV": 3.88}}, {"line": "C 1s", "atom": "C4", "which_is": "C in C6H16NSi, bonded to 3 H and C", "atoms_like_it_with_itself": 1, "bond_lengths_ang": {"H": [1.09, 1.09, 1.09], "C": [1.53]}, "height_over_the_clean_face's_outermost_heavy_atom_ang": 3.1, "binding_energy_eV": {"r²SCAN": 290.0, "HSE06": 289.99, "PBEsol": 289.99}, "shifts": [{"from": "free SiH3(NiPr2)'s C bonded to 3 H and C", "eV": {"r²SCAN": -0.3, "HSE06": -0.32, "PBEsol": -0.34}, "initial-state_part_in_r²SCAN_eV": 0.84, "final-state_part_in_r²SCAN_eV": -1.14}], "in_r²SCAN": {"bader_charge_without_and_with_the_hole_e": [0.0, -1.11], "species'_gain_of_bader_electrons_with_the_hole": 0.14, "correction_for_the_hole's_images_already_included_eV": 3.94}}, {"line": "C 1s", "atom": "C5", "which_is": "C in C6H16NSi, bonded to 3 H and C", "atoms_like_it_with_itself": 3, "bond_lengths_ang": {"H": [1.09, 1.1, 1.11], "C": [1.54]}, "height_over_the_clean_face's_outermost_heavy_atom_ang": 2.2, "binding_energy_eV": {"r²SCAN": 290.35, "HSE06": 290.36, "PBEsol": 290.31}, "shifts": [{"from": "free SiH3(NiPr2)'s C bonded to 3 H and C", "eV": {"r²SCAN": 0.05, "HSE06": 0.05, "PBEsol": -0.02}, "initial-state_part_in_r²SCAN_eV": 1.63, "final-state_part_in_r²SCAN_eV": -1.58}], "in_r²SCAN": {"bader_charge_without_and_with_the_hole_e": [-0.12, -1.17], "species'_gain_of_bader_electrons_with_the_hole": 0.18, "range_of_the_like_atoms'_initial-state_shifts_from_this_one_eV": [-0.19, 0.08], "correction_for_the_hole's_images_already_included_eV": 3.74}}, {"line": "Al 2p3/2", "atom": "Al6", "which_is": "surface Al bonded to 3 N, and to N of the species", "atoms_like_it_with_itself": 1, "bond_lengths_ang": {"N": [1.79, 1.89, 1.89], "species N": [2.09]}, "height_over_the_clean_face's_outermost_heavy_atom_ang": 0.0, "binding_energy_eV": {"r²SCAN": 77.89, "HSE06": 77.8, "PBEsol": 77.82}, "shifts": [{"from": "the substrate's own line", "eV": {"r²SCAN": 0.36, "HSE06": 0.39, "PBEsol": 0.34}, "initial-state_part_in_r²SCAN_eV": 0.27, "final-state_part_in_r²SCAN_eV": 0.09}], "in_r²SCAN": {"bader_charge_without_and_with_the_hole_e": [2.39, 2.64], "correction_for_the_hole's_images_already_included_eV": 3.49}}, {"line": "N 1s", "atom": "N7", "which_is": "surface N bonded to 3 Al, and to Si of the species", "atoms_like_it_with_itself": 1, "bond_lengths_ang": {"Al": [1.93, 1.93, 1.98], "species Si": [1.72]}, "height_over_the_clean_face's_outermost_heavy_atom_ang": 0.1, "binding_energy_eV": {"r²SCAN": 402.18, "HSE06": 402.18, "PBEsol": 402.34}, "shifts": [{"from": "the substrate's own line", "eV": {"r²SCAN": 1.07, "HSE06": 1.06, "PBEsol": 0.99}, "initial-state_part_in_r²SCAN_eV": 0.86, "final-state_part_in_r²SCAN_eV": 0.21}], "in_r²SCAN": {"bader_charge_without_and_with_the_hole_e": [-2.38, -1.78], "correction_for_the_hole's_images_already_included_eV": 3.52}}, {"line": "Al 2p3/2", "atom": "Al8", "which_is": "surface Al bonded to H and 3 N", "atoms_like_it_with_itself": 1, "bond_lengths_ang": {"H": [1.61], "N": [1.88, 1.88, 1.98]}, "height_over_the_clean_face's_outermost_heavy_atom_ang": 0.1, "binding_energy_eV": {"r²SCAN": 78.09, "HSE06": 77.98, "PBEsol": 78.0}, "shifts": [{"from": "the substrate's own line", "eV": {"r²SCAN": 0.56, "HSE06": 0.58, "PBEsol": 0.52}, "initial-state_part_in_r²SCAN_eV": 0.42, "final-state_part_in_r²SCAN_eV": 0.14}], "in_r²SCAN": {"bader_charge_without_and_with_the_hole_e": [2.36, 2.54], "correction_for_the_hole's_images_already_included_eV": 3.48}}], "agreement_of_the_functionals": {"shifts_whose_sign_they_agree_on": 7, "shifts_whose_sign_they_disagree_on": 0, "other_shifts_within_0.1_eV_of_zero_in_one_or_more": 2, "their_mean_span": "0.08 eV, or 10% of the shifts' mean size"}, "clean_face's_top_atoms'_binding_energies_in_r²SCAN_eV": ["N bonded to 3 Al, 0.0 Å deep: 400.17", "Al bonded to 3 N, 0.2 Å deep: 78.31", "Al bonded to 4 N, 0.8 Å deep: 77.14", "N bonded to 4 Al, 0.8 Å deep: 401.69"], "structure": {"about": "In Å, with z along the outward normal. The atoms with lines are numbered, and the rest of the species and the slab's nearest atoms follow.", "cell_ang": [[10.556, 0.0, 0.0], [-4.685, 8.773, 0.0], [0.0, 0.0, 24.0]], "atoms": ["Si1 0.00 0.00 0.00", "N2 -0.88 1.64 0.17", "C3 -2.15 1.46 1.02", "C4 -2.88 2.77 1.31", "C5 -3.18 0.46 0.47", "Al6 -1.30 2.35 -1.75", "N7 0.18 -0.42 -1.66", "Al8 1.11 -2.17 -1.66", "H 1.28 0.21 0.70", "H -0.84 -0.93 0.78", "C -0.03 2.70 0.91", "C 0.10 2.47 2.41", "C 1.41 2.87 0.38", "H -4.02 1.04 0.03", "H -2.80 -0.33 -0.18", "H -3.66 -0.05 1.30", "H -1.80 1.03 1.96", "H -3.15 3.28 0.38", "H -2.30 3.47 1.91", "H -3.79 2.54 1.86", "H -0.56 3.64 0.72", "H 0.58 1.51 2.62", "H -0.84 2.51 2.96", "H 0.74 3.25 2.82", "H 1.72 2.23 -0.46", "H 1.59 3.94 0.21", "H 2.15 2.58 1.13", "H 1.23 -2.40 -0.07", "N -2.15 3.93 -1.79", "N 2.70 -1.91 -2.61", "N 0.01 -3.35 -2.61", "N 0.38 2.45 -2.61", "N -2.33 1.01 -2.60", "Al 1.31 0.82 -2.62", "Al -1.49 -0.68 -2.60", "Al -4.05 0.94 -1.97", "Al 1.39 3.84 -1.95", "N 2.93 0.98 -1.78", "N -2.52 -1.93 -1.77", "N -4.89 2.49 -1.79", "N 0.58 5.40 -1.77", "Al -1.07 5.17 -2.54", "Al -3.78 3.73 -2.56", "N -2.76 -4.85 -2.60", "Al 0.08 3.02 -4.42", "Al -2.63 1.57 -4.42", "Al -6.53 2.25 -2.55", "Al 3.76 -0.56 -1.99", "Al -1.70 -3.48 -1.99", "N 1.54 0.28 -4.41", "N -1.17 -1.16 -4.40"]}, "run_times": ["the ground state of a slab in VASP, in PBEsol and then r²SCAN and then HSE06, with its answer to a field (121 atoms): 880 s on 16 vCPUs (Intel Xeon).", "a core hole of a slab in VASP, in PBEsol and then r²SCAN and then HSE06, 8 runs (121 atoms): 353 to 521 s each on 16 vCPUs (AMD EPYC, Intel Xeon)."]}